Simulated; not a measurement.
{"material": "amorphous SiO₂/largely crystalline HfO₂ with an oxide layer of 50% Ca and 50% Y", "family": "dipole layers between amorphous silica and largely crystalline hafnia", "design": {"dopant": "Ca", "codopant": "Y", "share": 50}, "added_cations_1e14_per_cm2": {"Ca": 3.63, "Y": 3.63}, "method": "Learned potentials made this structure. NEP89 quenched the two films, and PET-MAD relaxed them, and then, with every mass set to 25 u, melted the middle of the stack at 5000 K, held it at 3200 K for 4.5 ps, cooled it to 1400 K in 9 ps and then to 100 K, and relaxed it. r²SCAN at 500 eV (PAW, Γ point, dipole correction) then relaxed it for up to 12 steps, towards 0.12 eV/Å. Atoms tagged 0 stayed where the potentials put them, and those tagged 2 moved as one body. The undoped stacks' and crystalline oxides' values were calculated beforehand in the DFT code, with the same PAW files. A threshold shift is the vacuum step of a blank, which is the same stack with a layer of HfO₂, less this stack's.", "check_against_measurements": "This method missed its check: for six elements, differences between mean shifts were 0.32 V off, where 0.25 was allowed and predicting no change gives 0.44. That supports a large change's direction, and not its size. The other quantities are unchecked. No measured shift was compared for Ca. Measured with Y alone, in other stacks: −0.14 V for 0.1 nm of its oxide, and −0.22 V for 0.7 nm (Zheng et al., IEEE Transactions on Electron Devices, 2022).", "limits": "There is no silicon channel, gate metal or fixed charge, and the layer was put at the interface by hand. The potentials have no explicit long-range electrostatics. PET-MAD's energies favour large dipoles more than r²SCAN's do, so it probably exaggerates differences between layers. The slab's free faces can set its gap. The melt's height is fixed by an assumed volume for each oxide, which the added thickness mostly repeats.", "note": "This is one small glass. Its step scatters from glass to glass by 0.6 to 1.2 V, depending on the layer, so only the mean of many is a prediction. A state's shares are as the DFT code divides it among the atoms, and another division would give other shares.", "zero_of_the_shifts": "The blank only adds HfO₂ to HfO₂, which should shift nothing, yet its vacuum step lies 0.26 ± 0.05 V from that of the stack with no layer, for an unknown cause. So the zero of these shifts is unsure by about that much, and those from the blank were mostly more negative than the measured ones.", "threshold_shift_of_all_cells_V": {"mean": -0.735, "standard_error": 0.08, "cells": 128, "mean_from_the_stack_with_no_layer": -0.47}, "r2SCAN": {"vacuum_step_hafnia_less_silica_eV": 0.829, "slab_gap_eV": 3.133, "highest_filled_state_shares": {"O": 0.94, "Si": 0.01, "Hf": 0.04, "Ca": 0.0, "Y": 0.01}, "lowest_empty_state_shares": {"O": 0.69, "Si": 0.18, "Hf": 0.0, "Ca": 0.12, "Y": 0.01}, "threshold_shift_V": -2.606, "largest_force_left_eV_per_angstrom": 0.084, "dopants": {"Ca": {"effective_coordination_number": 5.49, "oxygen_bond_angstrom": 2.381, "share_of_its_oxygens_on_Si": 0.83, "share_of_its_oxygens_on_Hf": 0.26}, "Y": {"effective_coordination_number": 5.47, "oxygen_bond_angstrom": 2.279, "share_of_its_oxygens_on_Si": 0.7, "share_of_its_oxygens_on_Hf": 0.4}}, "Si_O_Si_bridges": 39, "oxygens_on_one_Si": 18, "O_O_bonds": 0}, "structure_from_the_learned_potentials": {"cell_angstrom": [10.5, 10.5, 29.0], "elements": "O O Si O Si Si Si O O O O Si O O O O O O O Si O Si O Si O Si Si O O Si O Si O O O O O Si O O Si O Si Si O O Si O O O O Si Si O O O Si O Si O O O O O O O O Si O Si Si O O O O O Hf O O Hf Hf Hf O O Hf O O O O O Hf O O Hf Hf Hf Hf O O O O O Hf O Hf O O O Hf O O O O O O O Hf Hf Hf Hf Hf O Hf Hf O O O O O O Hf O O Hf O O O Hf O O Hf O O O Ca Y Ca O O O O O Ca O Ca Y O O O Y Y O", "tags": "101011100100100101101010100100100100001110111010000001001110011101100010112121111111211222211212121111211221211222221111112121111111211112211111111111111111111111", "positions_angstrom": [[3.396, 1.393, 10.004], [4.858, 1.587, 7.602], [5.094, 6.963, 9.526], [4.294, 5.002, 6.68], [0.295, 3.907, 11.529], [2.672, 2.306, 11.276], [8.44, 8.684, 15.482], [9.667, 4.363, 6.085], [8.791, 8.791, 8.228], [1.356, 2.979, 10.639], [9.619, 6.216, 7.748], [8.195, 3.984, 6.706], [4.926, 6.066, 10.867], [8.882, 0.385, 5.134], [7.023, 5.058, 6.35], [9.56, 4.277, 10.529], [2.601, 3.229, 5.869], [2.197, 1.037, 12.211], [7.997, 2.216, 10.621], [2.325, 1.642, 5.97], [7.5, 6.594, 11.726], [7.65, 1.052, 5.979], [2.244, 7.566, 11.076], [9.894, 7.629, 8.485], [4.104, 9.897, 11.876], [5.708, 5.776, 6.937], [1.197, 8.036, 6.209], [1.075, 5.381, 11.6], [0.794, 8.129, 7.806], [0.125, 5.529, 6.654], [5.359, 8.465, 10.148], [8.999, 10.402, 8.234], [2.305, 1.253, 7.573], [3.367, 4.773, 14.814], [0.942, 1.291, 5.227], [7.701, 0.554, 7.531], [5.988, 5.991, 8.525], [3.509, 1.893, 8.48], [6.635, 0.038, 10.836], [6.238, 8.791, 12.814], [3.657, 6.079, 15.719], [0.524, 9.231, 5.356], [5.658, 9.419, 11.497], [3.244, 0.136, 13.138], [2.236, 9.815, 14.043], [8.339, 3.732, 8.302], [6.372, 5.477, 11.659], [3.242, 3.494, 8.489], [4.696, 9.592, 7.046], [5.389, 7.23, 6.276], [7.774, 2.646, 5.927], [4.857, 0.524, 6.344], [4.173, 8.086, 6.953], [6.861, 4.393, 10.539], [3.883, 7.493, 8.447], [3.593, 0.827, 5.361], [8.181, 3.676, 9.959], [7.782, 7.364, 14.737], [0.758, 6.992, 11.327], [1.544, 5.079, 7.314], [6.196, 0.616, 5.446], [0.01, 3.188, 12.903], [7.276, 9.849, 15.379], [10.238, 7.386, 10.054], [0.556, 6.672, 5.588], [9.194, 0.214, 9.777], [3.596, 3.29, 12.118], [10.387, 0.167, 5.714], [2.803, 8.039, 6.093], [2.924, 4.26, 7.084], [8.156, 0.667, 10.979], [10.269, 0.291, 7.324], [5.08, 2.737, 20.696], [8.434, 0.992, 21.061], [6.132, 4.486, 22.043], [4.837, 0.967, 19.021], [1.857, 6.233, 23.02], [5.126, 6.25, 20.523], [7.281, 1.306, 17.537], [1.218, 6.055, 18.199], [5.359, 9.55, 18.428], [0.116, 3.143, 16.349], [4.322, 4.38, 19.029], [8.484, 8.0, 20.985], [9.542, 0.984, 22.797], [6.421, 4.559, 17.502], [9.662, 6.408, 18.564], [6.13, 0.986, 22.05], [8.328, 2.734, 23.144], [3.187, 7.984, 22.981], [7.02, 6.238, 21.424], [4.272, 0.947, 14.061], [6.512, 7.897, 17.815], [1.857, 9.73, 23.023], [4.045, 7.92, 21.112], [7.021, 2.735, 21.425], [1.221, 2.714, 19.371], [8.326, 6.228, 23.14], [9.743, 9.624, 18.864], [9.845, 2.48, 18.126], [9.026, 8.32, 16.889], [1.445, 7.817, 19.109], [9.544, 4.484, 22.785], [7.342, 6.09, 19.398], [7.498, 1.358, 15.637], [3.183, 0.982, 22.971], [0.106, 2.726, 22.081], [2.326, 1.22, 18.416], [7.02, 9.736, 21.428], [8.514, 4.487, 21.051], [2.746, 6.195, 21.181], [8.326, 9.73, 23.15], [0.105, 6.232, 22.084], [0.104, 9.73, 22.093], [6.13, 7.986, 22.052], [0.817, 4.479, 23.857], [4.15, 4.532, 21.159], [4.181, 0.96, 21.121], [8.81, 0.921, 19.066], [8.824, 4.582, 18.893], [5.242, 6.17, 18.249], [0.875, 6.466, 16.363], [9.542, 7.984, 22.793], [8.404, 7.954, 18.751], [3.185, 4.486, 22.969], [4.218, 8.023, 19.004], [1.568, 1.899, 15.508], [2.58, 9.79, 20.996], [5.304, 6.314, 15.961], [9.366, 1.719, 15.443], [2.976, 0.878, 16.544], [5.068, 9.684, 20.696], [0.817, 0.984, 23.866], [5.477, 2.818, 18.327], [4.49, 9.91, 16.671], [5.76, 4.971, 13.07], [3.301, 6.103, 17.327], [1.856, 2.731, 23.018], [0.816, 7.978, 23.865], [9.072, 4.488, 16.65], [1.266, 9.782, 19.015], [0.262, 4.492, 19.606], [0.292, 1.036, 19.912], [2.577, 2.775, 21.019], [3.286, 5.705, 12.591], [4.633, 3.126, 14.232], [0.157, 0.994, 13.671], [9.682, 9.183, 14.556], [1.523, 3.827, 17.59], [1.639, 9.735, 17.003], [3.219, 7.338, 14.78], [6.723, 3.04, 14.902], [5.356, 8.532, 14.994], [8.805, 0.123, 12.327], [2.86, 9.279, 9.99], [1.163, 8.317, 15.336], [0.074, 7.563, 12.642], [7.42, 2.858, 19.441], [4.473, 2.358, 16.611], [8.506, 8.24, 12.698], [7.248, 5.168, 15.528], [7.281, 9.833, 19.381]]}, "structure_after_r2SCAN": {"cell_angstrom": [10.5, 10.5, 29.0], "elements": "O O Si O Si Si Si O O O O Si O O O O O O O Si O Si O Si O Si Si O O Si O Si O O O O O Si O O Si O Si Si O O Si O O O O Si Si O O O Si O Si O O O O O O O O Si O Si Si O O O O O Hf O O Hf Hf Hf O O Hf O O O O O Hf O O Hf Hf Hf Hf O O O O O Hf O Hf O O O Hf O O O O O O O Hf Hf Hf Hf Hf O Hf Hf O O O O O O Hf O O Hf O O O Hf O O Hf O O O Ca Y Ca O O O O O Ca O Ca Y O O O Y Y O", "tags": "101011100100100101101010100100100100001110111010000001001110011101100010112121111111211222211212121111211221211222221111112121111111211112211111111111111111111111", "positions_angstrom": [[3.402, 1.36, 9.967], [4.858, 1.587, 7.602], [5.111, 6.975, 9.501], [4.294, 5.002, 6.68], [0.325, 3.901, 11.516], [2.628, 2.243, 11.216], [8.604, 8.562, 15.156], [9.667, 4.363, 6.085], [8.791, 8.791, 8.228], [1.26, 2.852, 10.612], [9.619, 6.216, 7.748], [8.195, 3.984, 6.706], [4.898, 6.084, 10.826], [8.882, 0.385, 5.134], [7.023, 5.058, 6.35], [9.524, 4.282, 10.594], [2.601, 3.229, 5.869], [2.19, 0.906, 12.047], [8.013, 2.224, 10.563], [2.325, 1.642, 5.97], [7.492, 6.61, 11.426], [7.65, 1.052, 5.979], [2.233, 7.587, 10.939], [9.894, 7.629, 8.485], [4.14, 9.815, 11.688], [5.708, 5.776, 6.937], [1.197, 8.036, 6.209], [1.191, 5.314, 11.358], [0.794, 8.129, 7.806], [0.125, 5.529, 6.654], [5.488, 8.468, 9.998], [8.999, 10.402, 8.234], [2.305, 1.253, 7.573], [3.374, 4.623, 14.59], [0.942, 1.291, 5.227], [7.701, 0.554, 7.531], [5.988, 5.991, 8.525], [3.509, 1.893, 8.48], [6.624, 0.087, 10.703], [6.337, 8.772, 12.63], [3.709, 5.934, 15.474], [0.524, 9.231, 5.356], [5.708, 9.41, 11.35], [3.242, -0.021, 12.952], [2.203, 9.578, 13.71], [8.339, 3.732, 8.302], [6.373, 5.49, 11.539], [3.242, 3.494, 8.489], [4.696, 9.592, 7.046], [5.389, 7.23, 6.276], [7.774, 2.646, 5.927], [4.857, 0.524, 6.344], [4.173, 8.086, 6.953], [6.802, 4.35, 10.452], [3.883, 7.493, 8.447], [3.593, 0.827, 5.361], [8.173, 3.69, 9.951], [7.918, 7.27, 14.383], [0.812, 6.918, 11.242], [1.544, 5.079, 7.314], [6.196, 0.616, 5.446], [0.136, 3.317, 12.974], [7.436, 9.702, 15.16], [10.199, 7.412, 10.06], [0.556, 6.672, 5.588], [9.221, 0.214, 9.77], [3.569, 3.234, 12.003], [10.387, 0.167, 5.714], [2.803, 8.039, 6.093], [2.924, 4.26, 7.084], [8.134, 0.69, 10.93], [10.269, 0.291, 7.324], [5.286, 2.63, 20.21], [8.624, 0.882, 20.592], [6.329, 4.384, 21.565], [5.052, 0.852, 18.557], [2.054, 6.13, 22.542], [5.302, 6.133, 20.116], [7.405, 1.267, 17.054], [1.386, 5.907, 17.874], [5.594, 9.45, 17.976], [0.358, 3.161, 15.822], [4.61, 4.282, 18.554], [8.687, 7.904, 20.492], [9.739, 0.881, 22.319], [6.772, 4.402, 17.099], [9.811, 6.268, 18.137], [6.327, 0.883, 21.572], [8.525, 2.631, 22.666], [3.383, 7.882, 22.503], [7.217, 6.136, 20.946], [4.242, 0.803, 13.874], [6.783, 7.842, 17.237], [2.054, 9.627, 22.545], [4.251, 7.815, 20.656], [7.217, 2.632, 20.947], [1.389, 2.608, 18.913], [8.523, 6.125, 22.662], [9.905, 9.552, 18.352], [10.016, 2.466, 17.67], [9.426, 8.097, 16.417], [1.583, 7.728, 18.688], [9.741, 4.382, 22.306], [7.466, 6.036, 18.916], [7.702, 1.227, 15.174], [3.379, 0.879, 22.492], [0.302, 2.623, 21.603], [2.525, 1.068, 18.052], [7.217, 9.633, 20.95], [8.7, 4.41, 20.554], [2.919, 6.084, 20.689], [8.522, 9.627, 22.672], [0.301, 6.129, 21.606], [0.301, 9.627, 21.615], [6.326, 7.883, 21.573], [1.014, 4.376, 23.379], [4.35, 4.413, 20.705], [4.377, 0.857, 20.646], [9.002, 0.868, 18.593], [8.963, 4.45, 18.355], [5.48, 6.048, 17.858], [1.083, 6.161, 15.971], [9.739, 7.882, 22.315], [8.625, 7.864, 18.276], [3.381, 4.383, 22.491], [4.518, 7.882, 18.542], [1.761, 1.755, 15.101], [2.766, 9.68, 20.522], [5.389, 6.07, 15.658], [9.555, 1.635, 15.136], [3.133, 0.715, 16.177], [5.261, 9.58, 20.229], [1.014, 0.882, 23.388], [5.719, 2.678, 17.887], [4.656, 9.784, 16.256], [5.87, 4.996, 12.976], [3.42, 6.024, 17.072], [2.053, 2.628, 22.54], [1.013, 7.876, 23.387], [9.271, 4.424, 16.133], [1.424, 9.688, 18.609], [0.468, 4.4, 19.151], [0.427, 0.95, 19.461], [2.775, 2.677, 20.545], [3.303, 5.656, 12.529], [4.679, 2.986, 14.072], [0.28, 0.748, 13.513], [9.775, 9.147, 14.186], [1.742, 3.68, 17.147], [1.807, 9.612, 16.598], [3.339, 7.18, 14.484], [6.846, 2.865, 14.446], [5.568, 8.28, 14.787], [8.747, 0.158, 12.286], [2.809, 9.312, 9.902], [1.176, 8.096, 15.072], [0.12, 7.317, 12.607], [7.646, 2.715, 18.99], [4.618, 2.263, 16.226], [8.594, 8.185, 12.404], [7.41, 4.994, 15.076], [7.48, 9.752, 18.903]]}, "run_times": ["melt and quench of 2 cells with the learned potential PET-MAD, 64 runs (162 atoms): 2,284 to 5,014 s each on 4 vCPUs (AMD EPYC, Intel Xeon).", "r²SCAN relaxation, 128 runs (162 atoms): 101 to 951 s each on 16 vCPUs (AMD EPYC, Intel Xeon).", "HSE06 single point, 4 runs (162 atoms): 421 to 576 s each on 16 vCPUs (AMD EPYC)."]}